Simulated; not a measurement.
{"formula": "Ti2Ru5AlB2", "space_group": "P4/mbm", "property": "Mössbauer parameters", "of": {"nucleus": "99Ru"}, "method": {"name": "r²SCAN", "program": "dft", "known_error": "In our tests its isomer shifts missed 11 measured ones by 0.06 mm/s on average, of a range of 1.9."}, "notes": ["The parameters are for atoms at rest. Velocities are for the γ ray of 89.4 keV. The coupling is eQVzz, for the excited level's tabulated quadrupole moment Q of +231 mb (Stone, IAEA, INDC(NDS)-0833, 2021). A site's number counts its element's sites in the structure's order.", "The isomer shift is against Ru metal, from the density at the nucleus by a straight line that is fitted to the measured shifts of 11 sites. Four of those are complex ions, which we calculated in salts of our own choice. We haven't compared this nucleus's calculated couplings with measured ones."], "values": {"sites": {"Ru1": {"isomer_shift_mm_per_s": -0.07, "quadrupole_coupling_mm_per_s": -0.5, "Vzz_1e21_V_per_m2": -6.44, "asymmetry": 0.53, "Vzz_axis": "at right angles to c"}, "Ru2": {"isomer_shift_mm_per_s": -0.19, "quadrupole_coupling_mm_per_s": -0.22, "Vzz_1e21_V_per_m2": -2.85, "asymmetry": 0.71, "Vzz_axis": "at right angles to c"}}, "mean_isomer_shift_mm_per_s": -0.17}, "structure": {"cell": {"a": 9.138, "c": 2.977}, "sites": [["Ti", "4g", 0.1748, 0.6748, 0], ["Ru", "2c", 0, 0.5, 0.5], ["Ru", "8j", 0.0725, 0.213, 0.5], ["Al", "2a", 0, 0, 0], ["B", "4g", 0.3741, 0.8741, 0]], "relaxed_in": "r²SCAN", "starting_structure": "a calculated one from the Alexandria database"}, "ground_state": {"method": "r²SCAN", "program": "dft", "energy_above_hull_meV_per_atom": 0, "magnetic_order": "none"}, "notes_on_the_results": {"notes": ["At Ru2, a coarser mesh of k-points changes the quadrupole coupling by 0.02 mm/s.", "By Löwdin's projections, Ru1's d orbitals hold 7.28 electrons, and dxy + dx²−y² − (dxz + dyz)/2 − dz² is +0.16, with z along the axis of Vzz; Ru2's d orbitals hold 7.37 electrons, and dxy + dx²−y² − (dxz + dyz)/2 − dz² is +0.06, with z along the axis of Vzz. These counts move charge from anions to cations, so they compare only between sites with like neighbours, and to about 0.03 electron. A positive imbalance makes Vzz more positive, but uneven p orbitals, which aren't counted, often outweigh it."]}, "run_times": {"this_property": ["r²SCAN single point with electric field gradients, 2 runs (20 atoms): 12 s (352 k-points) and 18 s (750 k-points) on 16 vCPUs (AMD EPYC).", "r²SCAN single point (20 atoms, 352 k-points): 19 s on 16 vCPUs (AMD EPYC).", "Together these used 13 vCPU-minutes."]}}